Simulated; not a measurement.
{"formula": "Y3Sc2", "space_group": "C2/c", "property": "orbital make-up of the electronic states", "method": {"name": "r²SCAN, with Löwdin's projections of the states", "program": "our DFT code", "known_error": "In our tests on 61 crystals, our DFT code and VASP agreed within 0.05 eV on a centre and 1 point on a share nine times in ten, but another choice of orbitals often changes a share by 10 to 60% of itself, and typically moves a centre by 0.1 eV, or by 0.3 for an early metal's d and 0.7 for a metal's p."}, "notes": ["Our DFT code projects the states on free atoms' orbitals, made orthogonal by Löwdin's method, and our own script averages over energy, so counts and shares are approximate.", "A shell's centre is the mean energy of the middle 80% of its filled states, over all its element's atoms, and its marks are the means around their 10% and 90% points. Its count includes its share of the bonds, so a formally empty shell has one too.", "Energies are from the Fermi level, and states are counted down to −17 eV. A shell may have gaps between its marks, so its centre is a mean and needn't be a level. Weight in a distant band can pull a mark far out, and the centre too.", "Densities of states are of both spins, and are converged to about 5%, except beside narrow peaks and in dips. Those at the Fermi level are averaged over about 0.1 eV, so beside a steep edge they take in its tail.", "The rest of the states lies in shells that aren't named, such as most elements' outer s, or in no orbital, as between the atoms. Most metals' empty p shells aren't projected on, so their neighbours' counts and shares take in part of that weight.", "The d shells of Y and Sc are wide enough to take in part of the neighbours' states, so their weight in the filled states and at the Fermi level can be too high.", "The remaining notes are on the crystal's structure and ground state.", "r²SCAN can give a metal moments that are too large, or that the real one lacks, and can choose the wrong order."], "caution": "The crystal's structure or ground state is in some doubt; see the notes after the results.", "structure": {"cell": {"a": 11.853, "b": 6.056, "c": 9.02, "beta": 111.55}, "sites": [["Y", "4e", 0, 0.1805, 0.25], ["Y", "8f", 0.1942, 0.1655, 0.6493], ["Sc", "8f", 0.1017, 0.336, 0.951]], "relaxed_in": "r²SCAN", "starting_structure": "a calculated one from the Alexandria database"}, "values": {"filled_shells": {"Y 4d": {"electrons_per_atom": 2.2, "centre_eV": -1.03, "lower_mark_eV": -2.2, "upper_mark_eV": -0.3}, "Sc 3d": {"electrons_per_atom": 1.7, "centre_eV": -0.85, "lower_mark_eV": -1.9, "upper_mark_eV": -0.2}}, "states_at_the_fermi_level_per_eV_per_atom": 0.94, "mean_states_per_eV_per_atom_in_ranges_from_the_fermi_level": {"−1.5 to 0 eV": 1.21, "−0.3 to 0 eV": 0.95, "0 to 0.3 eV": 1.01, "0 to 1.5 eV": 1.66}, "shares_at_the_fermi_level_percent": {"Y 4d": 52, "Sc 3d": 37, "the rest": 12}, "states_at_the_fermi_level_per_eV_per_atom_of_its_element": {"Y 4d": 0.81, "Sc 3d": 0.87}}, "ground_state": {"method": "r²SCAN", "program": "our DFT code", "energy_above_hull_meV_per_atom": 39, "magnetic_order": "ferromagnetic", "kind_of_order_is_decided_in_this_method": false}, "notes_on_the_results": {"notes": ["Within 1.5 eV of the Fermi level the density of states, per eV and atom and averaged over about 0.1 eV, is highest (2.36) at +1.35 eV. Within 1.5 eV of the Fermi level it is lowest (0.88) at the lower end of that range.", "The remaining notes are on the crystal's structure and ground state.", "The magnetic order is undecided, since the lowest states are too close to rank with confidence."]}, "run_times": {"this_property": ["Our DFT code, r²SCAN single point with density of states (10 atoms, 245 k-points, 1,352-point k-mesh for the density of states, spin-polarised): 97 s on 16 vCPUs (AMD EPYC)."]}}